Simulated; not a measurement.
{"subject": "Diffusion of one Si adatom on bare NiSi(010), in the setting Pnma, whose b is the shortest axis", "series": ["Adatoms on bare NiSi(010), in the setting Pnma, whose b is the shortest axis, in which the adatom changes", "Si adatoms on bare faces of compounds and semiconductors, in which the substrate changes"], "substrate": "The cell has Ni₄₀Si₄₀ and one adatom, in 10.18 × 11.09 Å at 90°, and is 22.1 Å high. The slab was cut from the bulk crystal, with 5 atomic layers. The lowest 2 are held at the bulk's places. Its lattice constants are r²SCAN+rVV10's. This five-layer slab takes a (1×2) distortion of up to 0.5 Å, which is calculated and not a measured one, and an adsorbate can change it. So a structure in which the slab's atoms have moved far can count some of that gain as binding. The clean slab was relaxed in each semilocal method, also from one random shake, which found nothing lower by over 0.02 eV.", "method": {"r²SCAN+rVV10": "Plane-wave PAW in the DFT code, with a cutoff of 510 eV (the middle of a smooth one), 3 × 3 k-points centred on Γ, Gaussian smearing of 0.15 eV extrapolated to zero, and a dipole correction. Sites and saddles were run without spin, unless a test of each found a lower magnetic state. Each site and saddle is converged to 0.03 eV/Å on DFT's own forces, and each saddle's DFT curvature along its path is negative or nearly zero, unless a doubt says otherwise. Forces had an SCF tolerance of 1e-6 eV an atom, which is looser than the default. Each energy had the default, and the program's search for lower electronic states.", "rev-vdW-DF2": "Converged in the same way in the same cell, with a cutoff of 420 eV. Its points began at r²SCAN+rVV10's, and it had no search of its own for other sites or paths.", "RPBE": "Converged in the same way in the same cell, with a cutoff of 420 eV. Its points began at r²SCAN+rVV10's, and it had no search of its own for other sites or paths.", "search": "The learned potential PET-OMat-S v1.0.0 and then PET-OMAD-S v1.0.0, corrected to this case's 57 r²SCAN+rVV10 points, proposed the structures. From 25 unlike places it found 4 sites and traced 10 paths between sites. Exchange with the surface's atoms isn't covered. Every energy here is DFT's, but which sites a saddle joins, and the stability of each point in other directions, rest on that corrected potential.", "left_out": "The energies have no zero-point or thermal part, and no spin–orbit coupling. The cell is neutral, and the surface has no defects but those named."}, "known_errors": ["Against 87 measured barriers on flat faces, mostly of metals, r²SCAN+rVV10's median error is 26% (0.08 eV), more often too high than too low, which misses our mark of 20%. Between cases that share an adatom or a substrate and differ by over 0.1 eV, it has the right order in 169 of 186 pairs, with a mean error of 47% of the mean difference. The measurements have errors too, and those of different laboratories sometimes differ severalfold. Only 9 of them aren't on metals (Ge(001), Si(001), TiO2(110), graphene), and there the median error is 31% (0.09 eV), or 26% in PBEsol.", "Against 26 measured adsorption energies of metal atoms, nearly all on metals, r²SCAN+rVV10's median error is 26% (0.53 eV; always guessing the measured median gives 15%), and it binds too strongly in 21. That misses our mark of 10%.", "A harder search from other starts, begun on another potential, was made for 19 random cases of this sort (4 slower ones, on the less symmetric faces above all, had not ended, and may do worse). It changed 1 of 18 barriers by over 0.03 eV (+0.12 eV), and 3 more had a value in only one of the searches. Rearranged structures are only met by chance, and it met one over 0.1 eV below the usual search's lowest in 4 of those cases. In one its lowest site was 0.1 eV (3%) lower.", "Thicker or wider slabs of this sort weren't tried with an adatom."], "meanings": "An adsorption energy is from the clean slab and the free atom, and is negative where the atom binds. A barrier for hopping is the highest saddle on the lowest route that was found from the adatom's lowest site to a copy of it, less that site's energy. A structure counts as rearranged, and not as a site, if an atom of the slab has left its place, or if the adatom lies over 2 Å below where it would touch the slab from above (by covalent radii).", "doubts": ["Some of these results are doubtful; see the notes after them."], "energies_eV": {"barrier for hopping, in the easiest direction": {"r²SCAN+rVV10": 1.05, "rev-vdW-DF2": 0.939, "RPBE": 0.984}, "barrier for hopping, in any other direction": {"r²SCAN+rVV10": 1.342, "rev-vdW-DF2": 1.099, "RPBE": 1.218}, "adsorption energy": {"r²SCAN+rVV10": -5.431, "rev-vdW-DF2": -5.141, "RPBE": -4.784}}, "agreement_between_methods": ["The barrier for hopping spans 0.111 eV among these 3 methods, or 11% of their mean size.", "The adsorption energy spans 0.647 eV among these 3 methods, or 13% of their mean size.", "They agree on the sign of each energy that more than one of them gives."], "rates_per_second": {"about": "At 25, 100, 250 and 400 °C, for crossing one copy of that saddle from the site that its barrier counts from, by transition-state theory with no tunnelling or recrossing. Every method takes r²SCAN+rVV10's prefactors, which treat the adatom alone, on a held slab, as a quantum harmonic oscillator. The prefactors haven't been checked against measurements, and an error of 0.1 eV in a barrier changes a rate 49-fold at 25 °C and 5.6-fold at 400 °C.", "hopping, in the easiest direction": {"prefactor": "6.8e12, 6.8e12, 6.7e12, 6.6e12 (from vibrations of 6.5, 7.6 and 9.7 THz at the site, and 6.8 and 10.7 THz across the saddle)", "r²SCAN+rVV10": "1.2e-5, 4.4e-2, 5.1e2, 9.1e4", "rev-vdW-DF2": "9.2e-4, 1.4e0, 6.0e3, 6.2e5", "RPBE": "1.6e-4, 3.5e-1, 2.2e3, 2.9e5", "fastest_over_slowest": "75, 32, 12, 6.8"}, "hopping, in any other direction": {"prefactor": "9.0e12, 8.7e12, 8.5e12, 8.5e12 (from vibrations of 6.5, 7.6 and 9.7 THz at the site, and 6.1 and 9.4 THz across the saddle)", "r²SCAN+rVV10": "1.9e-10, 6.5e-6, 1.0e0, 7.6e2", "rev-vdW-DF2": "2.4e-6, 1.3e-2, 2.2e2, 5.0e4", "RPBE": "2.3e-8, 3.1e-4, 1.6e1, 6.4e3", "fastest_over_slowest": "1.3e4, 1.9e3, 2.2e2, 66"}}, "routes_in_r²SCAN+rVV10": {"barrier for hopping, in the easiest direction": "On the corrected potential the route has 2 moves, of 3.0 and 3.0 Å, and advances by (-5.1, 0.0) Å.", "barrier for hopping, in any other direction": "On the corrected potential the route has 6 moves, of 3.0, 3.1, 2.4, 3.0, 2.4 and 3.1 Å, and advances by (0.0, -11.1) Å."}, "sites_and_saddles_in_r²SCAN+rVV10": {"lowest site": {"nearest_neighbours_A": "1 Ni at 2.31, 1 Si at 2.32, 1 Si at 2.39, 1 Ni at 2.59, 1 Si at 2.65, 1 Ni at 2.75", "height_over_the_clean_slab's_outermost_atom_A": 0.79, "most_displaced_atom_of_the_slab": "Si, by 0.16 Å", "adatom's_Bader_charge_e": 0.2, "adatom's_Hirshfeld_moment_muB": 0.0, "change_in_the_work_function_eV": -0.01, "atoms_around_the_adatom_A": "Si 0.00 0.00 0.00; Ni 1.11 1.89 -0.74; Si 0.30 -2.20 -0.65; Si -2.22 0.55 -0.68; Ni 1.24 -0.45 -2.23; Si -0.40 1.22 -2.32; Ni -1.26 -1.05 -2.21; Si 2.91 0.58 -0.69; Ni -1.39 2.82 -0.89; Ni -1.42 -3.64 -0.81; Si 2.13 -2.66 -2.25"}, "saddle of the hop in the easiest direction": {"energy_over_the_lowest_site_eV": 1.05, "nearest_neighbours_A": "1 Si at 2.24, 1 Si at 2.33, 1 Ni at 2.59", "height_over_the_clean_slab's_outermost_atom_A": 1.17, "most_displaced_atom_of_the_slab": "Si, by 0.19 Å", "adatom's_Bader_charge_e": -0.08, "adatom's_Hirshfeld_moment_muB": 0.0, "change_in_the_work_function_eV": -0.05, "adatom's_rough_share_of_the_motion_along_the_path": 0.91, "atoms_around_the_adatom_A": "Si 0.00 0.00 0.00; Si 1.27 1.43 -1.17; Si -1.45 -1.42 -1.13; Ni -0.43 0.27 -2.54; Ni -0.57 2.70 -1.19; Si 0.45 -1.97 -2.64; Ni 2.10 -0.34 -2.55; Ni 1.96 -2.81 -1.21; Si -2.08 1.88 -2.65; Ni -0.55 -3.61 -1.31; Ni -3.00 -0.34 -2.57; Si 3.71 -1.44 -1.17"}, "saddle of the hop in another direction": {"energy_over_the_lowest_site_eV": 1.342, "nearest_neighbours_A": "1 Ni at 2.24, 1 Ni at 2.26", "height_over_the_clean_slab's_outermost_atom_A": 1.67, "most_displaced_atom_of_the_slab": "Si, by 0.19 Å", "adatom's_Bader_charge_e": 0.41, "adatom's_Hirshfeld_moment_muB": 0.0, "change_in_the_work_function_eV": 0.07, "adatom's_rough_share_of_the_motion_along_the_path": 0.91, "atoms_around_the_adatom_A": "Si 0.00 0.00 0.00; Ni 1.41 0.15 -1.74; Ni -1.18 -0.73 -1.78; Si 0.53 -2.17 -1.48; Si -1.94 1.53 -1.69; Si 0.67 2.60 -1.67; Si -0.15 0.30 -3.42; Si 3.27 1.55 -1.71; Ni -3.69 0.01 -1.78"}, "other site 1": {"energy_over_the_lowest_site_eV": 1.127, "nearest_neighbours_A": "1 Ni at 2.26, 1 Si at 2.29, 1 Ni at 2.39", "height_over_the_clean_slab's_outermost_atom_A": 1.77, "most_displaced_atom_of_the_slab": "Si, by 0.86 Å", "adatom's_Bader_charge_e": 0.43, "adatom's_Hirshfeld_moment_muB": 0.0, "change_in_the_work_function_eV": 0.1, "atoms_around_the_adatom_A": "Si 0.00 0.00 0.00; Ni 0.91 -0.95 -1.84; Si 0.00 1.61 -1.63; Ni -1.60 -0.13 -1.77; Si -0.65 -1.10 -3.49; Si 1.85 0.76 -3.21; Si -2.40 -2.36 -1.79; Ni 3.39 -0.11 -1.83; Si 0.21 -3.46 -1.81; Si 2.73 -2.37 -1.83"}}, "clean_surface": {"work_function_eV": {"r²SCAN+rVV10": 4.83, "rev-vdW-DF2": 4.97, "RPBE": 4.65}, "top_layer's_d_band_centre_from_the_Fermi_level_eV": {"r²SCAN+rVV10": {"Ni": -1.93}}}, "free_atom": {"moment_muB": {"r²SCAN+rVV10": 2.0, "rev-vdW-DF2": 2.0, "RPBE": 2.0}}, "notes_on_the_results": {"doubts": ["At the other site 1 an atom far from the adatom has moved by 0.8 Å, so its energy probably depends on the cell's size."]}, "run_times": ["r²SCAN+rVV10 relaxation of a clean slab (80 atoms): 416 s on 16 vCPUs (AMD EPYC).", "search for sites and paths on the learned potential PET-OMat-S v1.0.0 (81 atoms): 767 s on 8 vCPUs (AMD EPYC).", "r²SCAN+rVV10 single points that steer the search in the DFT code, 10 runs (81 atoms): 78 to 189 s each on 16 vCPUs (AMD EPYC).", "search for sites and paths on the learned potential PET-OMAD-S v1.0.0, corrected to the DFT points so far, 4 runs (81 atoms): 324 to 878 s each on 8 vCPUs (AMD EPYC).", "r²SCAN+rVV10 points that settle a minimum, and its search for lower states, in the DFT code, 4 runs (81 atoms): 530 to 748 s each on 16 vCPUs (AMD EPYC).", "r²SCAN+rVV10 points that settle a saddle, and its search for lower states, in the DFT code, 4 runs (81 atoms): 579 to 804 s each on 16 vCPUs (AMD EPYC).", "r²SCAN+rVV10 single point of a clean slab, with the search for lower states, in the DFT code (80 atoms): 361 s on 16 vCPUs (AMD EPYC).", "r²SCAN+rVV10 states of a free atom in the DFT code (1 atoms): 153 s on 8 vCPUs (AMD EPYC).", "r²SCAN+rVV10 single points for the adatom's vibrations in the DFT code, 3 runs (81 atoms): 262 to 297 s each on 16 vCPUs (AMD EPYC).", "rev-vdW-DF2 relaxation of a clean slab, 2 runs (80 atoms): 69 to 359 s each on 16 vCPUs (AMD EPYC).", "rev-vdW-DF2 single point of a clean slab, with the search for lower states, in the DFT code (80 atoms): 268 s on 16 vCPUs (AMD EPYC).", "rev-vdW-DF2 states of a free atom in the DFT code (1 atoms): 184 s on 8 vCPUs (AMD EPYC).", "rev-vdW-DF2 points that settle a minimum, and its search for lower states, in the DFT code, 2 runs (81 atoms): 251 to 296 s each on 16 vCPUs (AMD EPYC).", "rev-vdW-DF2 points that settle a saddle, and its search for lower states, in the DFT code, 2 runs (81 atoms): 261 to 323 s each on 16 vCPUs (AMD EPYC).", "RPBE relaxation of a clean slab, 2 runs (80 atoms): 72 to 284 s each on 16 vCPUs (AMD EPYC).", "RPBE single point of a clean slab, with the search for lower states, in the DFT code (80 atoms): 242 s on 16 vCPUs (AMD EPYC).", "RPBE states of a free atom in the DFT code (1 atoms): 31 s on 8 vCPUs (AMD EPYC).", "RPBE points that settle a minimum, and its search for lower states, in the DFT code, 2 runs (81 atoms): 230 to 245 s each on 16 vCPUs (AMD EPYC).", "RPBE points that settle a saddle, and its search for lower states, in the DFT code, 2 runs (81 atoms): 248 to 287 s each on 16 vCPUs (AMD EPYC)."]}